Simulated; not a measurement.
{"material": "amorphous Ti₀.₆Al₀.₄O₁.₈ on monolayer MoS₂", "family": "amorphous insulators on monolayer channels", "design": {"channel": "MoS2", "host": "Ti", "guest": "Al", "share": 0.4, "nitrogen": 0}, "what": "one periodic stack of amorphous Ti₀.₆Al₀.₄O₁.₈ and monolayer MoS₂, with two interfaces", "formula": "Al18Mo12Ti27H8O85S24", "method": "A stack is periodic, with one perfect trigonal prismatic sheet of 12 formula units between the two faces of a film of the insulator. The film was melted and quenched alone by the learned potential PET-MAD, with every mass set to 25 u, and four hydrogens on each face, which extra anions balance (two H₂O in an oxide). Restraints kept it within 21 Å, the anions apart, and each hydrogen on an anion near its face. That potential, with D3's dispersion, laid the sheet on the film and set the stack's height. Then r²SCAN+rVV10 relaxed its atoms for up to about eight steps at Γ, and r²SCAN at one other k-point lined up the sheet and the film's middle by the potentials at their atoms. The insulator's edges are medians over 6 cells of the glass alone, which PET-MAD quenched and r²SCAN relaxed. They are from PBE0 with 1/ε∞ of exact exchange, in one snapshot of PET-MAD's zero-point and 300 K vibrations. The sheet is cut from the 2H crystal, as r²SCAN+rVV10 relaxes that. Its edges are the free sheet's in HSE06, each moved as spin–orbit coupling moves r²SCAN's. The code is our DFT code, but for the crystal, the spin–orbit shifts and the glass's ε∞, which are VASP's.", "check_against_measurements": {"summary": "This method failed its check, against 20 barriers for holes by photoemission on MoS₂ and WS₂ of one or more layers. A change of insulator was 1.31 eV off (root mean square), where 0.5 was allowed and predicting no change gives 1.28. The values were 1.0 eV off, and the worst, one each of TiO₂ and ZnO, 2.5 eV. Three changes of channel on silica were 0.95 eV off, against 0.57. Six conduction edges by internal photoemission were from 0.4 eV too low to 1.4 eV too high. These figures are from before hydrogen was tethered to the anions in the melt. The channel's gap, which the barrier for electrons subtracts, is unchecked, as are the density, the permittivity and the bonds.", "properties": {}}, "caveats": ["The barriers rest on the dipoles of the film's faces, which the potential and the assumed amount of hydrogen set, and the standard errors leave that out. The potential feels no long-range field, and nothing keeps a film unpolarised. So a stack's barriers are for the film's middle, between faces whose own can differ by 2 eV. An insulator that is grown on a sheet may meet it quite differently, and its screening of the sheet's gap isn't included.", "A stack has a gap if r²SCAN gives it over 0.3 eV at its one k-point. The others are averaged in, and the mean is unsound if they are the majority.", "By our own rule, a cell is partly crystallised if its cations' strongest Bragg peak is over half a perfect crystal's. Glassy ones have 0.15 to 0.4 of it, and some lie between.", "The hybrid's gaps of these glasses can miss those of real films by about 2 eV either way. Silica's is 9.9 eV against a measured 8.9 (Afanas'ev and Stesmans, 2000).", "The quick quench leaves defects in some films, such as molecules of water, or silicon with under four anions."], "against_photoemission": "This very pair wasn't compared. In the check's TiO₂ on monolayer MoS₂, the barrier for holes is within 0.1 eV of one group's measured value. In the check's TiO₂ on multilayer MoS₂, the barrier for holes is 2.49 eV above one group's measured value. Those two groups' measurements conflict by about 2.5 eV, once the calculated change with thickness is allowed for. This design may miss by another amount.", "this_stack": {"electron_barrier_ev": 0.935, "hole_barrier_ev": 2.322, "r2scan_gap_at_one_k_point_ev": 1.901}, "mean_of_all_stacks": {"electron_barrier_ev": 0.74, "hole_barrier_ev": 2.517, "percent_with_a_gap": 100.0}, "partly_crystallised": false, "strongest_bragg_peak_of_the_cations": 0.228, "closest_pair_across_without_hydrogen": {"atoms": "S–O", "angstrom": 2.84}, "hydrogens_on_no_anion": 0, "quench_ps": 13.8, "structure_from_learned_potential": {"lattice_angstrom": [[11.0, 0.0, 0.0], [-5.5, 9.526, 0.0], [0.0, 0.0, 23.5]], "sites_fractional": [["Mo", 0.1486, 0.672, 0.0597], ["S", 0.8116, 0.3363, 0.9947], ["S", 0.8138, 0.3381, 0.1262], ["Mo", 0.3156, 0.005, 0.0589], ["S", 0.9806, 0.6698, 0.994], ["S", 0.981, 0.6729, 0.1256], ["Mo", 0.1487, 0.1739, 0.0586], ["S", 0.8137, 0.8394, 0.9925], ["S", 0.8148, 0.8421, 0.1235], ["Mo", 0.3146, 0.5051, 0.0591], ["S", 0.982, 0.1738, 0.9924], ["S", 0.9816, 0.1722, 0.1253], ["Mo", 0.4806, 0.8382, 0.0592], ["S", 0.1484, 0.5057, 0.9935], ["S", 0.1485, 0.5057, 0.1257], ["Mo", 0.4795, 0.3372, 0.0585], ["S", 0.1494, 0.0067, 0.9931], ["S", 0.1484, 0.0068, 0.1237], ["Mo", 0.6468, 0.6719, 0.0586], ["S", 0.3142, 0.3396, 0.9923], ["S", 0.3142, 0.3389, 0.1251], ["Mo", 0.8143, 0.0071, 0.0583], ["S", 0.4802, 0.6719, 0.9926], ["S", 0.4813, 0.6719, 0.1252], ["Mo", 0.646, 0.1703, 0.0601], ["S", 0.3143, 0.8378, 0.993], ["S", 0.3152, 0.8395, 0.1255], ["Mo", 0.8132, 0.504, 0.0599], ["S", 0.4819, 0.1709, 0.9928], ["S", 0.4799, 0.1718, 0.1255], ["Mo", 0.981, 0.839, 0.0586], ["S", 0.6484, 0.5048, 0.9926], ["S", 0.645, 0.5038, 0.1246], ["Mo", 0.9813, 0.3387, 0.0597], ["S", 0.6457, 0.0051, 0.9929], ["S", 0.6477, 0.0045, 0.1255], ["O", 0.2143, 0.713, 0.5486], ["O", 0.9512, 0.1771, 0.757], ["Ti", 0.675, 0.2102, 0.3258], ["Ti", 0.821, 0.487, 0.7703], ["O", 0.8778, 0.3415, 0.4843], ["Al", 0.1661, 0.8199, 0.2884], ["Al", 0.1108, 0.0377, 0.4767], ["O", 0.7653, 0.684, 0.2248], ["O", 0.3711, 0.9571, 0.7341], ["Al", 0.9128, 0.0383, 0.5856], ["O", 0.7348, 0.2155, 0.5985], ["O", 0.9751, 0.8275, 0.7062], ["O", 0.0352, 0.6489, 0.2918], ["O", 0.3336, 0.6594, 0.3482], ["O", 0.6057, 0.0588, 0.5033], ["Al", 0.537, 0.899, 0.4622], ["O", 0.1634, 0.4369, 0.262], ["Ti", 0.8882, 0.7607, 0.5089], ["O", 0.979, 0.2109, 0.559], ["O", 0.9543, 0.7282, 0.5941], ["Ti", 0.9708, 0.8421, 0.81], ["Ti", 0.3605, 0.4966, 0.8162], ["O", 0.5776, 0.8648, 0.3938], ["O", 0.948, 0.5727, 0.6837], ["O", 0.6531, 0.5962, 0.3391], ["Ti", 0.2098, 0.8591, 0.4267], ["O", 0.5105, 0.6943, 0.2769], ["O", 0.998, 0.071, 0.65], ["Ti", 0.5741, 0.6004, 0.7077], ["O", 0.7117, 0.6918, 0.5442], ["O", 0.9283, 0.6657, 0.7981], ["Ti", 0.2286, 0.1407, 0.809], ["Ti", 0.0774, 0.0234, 0.3314], ["O", 0.728, 0.9524, 0.5866], ["O", 0.2895, 0.5663, 0.4675], ["O", 0.2368, 0.5208, 0.8565], ["O", 0.3458, 0.1897, 0.8712], ["O", 0.3332, 0.8417, 0.2719], ["Ti", 0.0675, 0.6472, 0.5999], ["O", 0.1235, 0.9409, 0.2571], ["Ti", 0.7771, 0.4013, 0.4507], ["O", 0.7088, 0.9203, 0.2856], ["O", 0.7122, 0.3124, 0.719], ["O", 0.2597, 0.2508, 0.6036], ["O", 0.4481, 0.258, 0.7705], ["O", 0.1324, 0.4206, 0.6936], ["O", 0.6676, 0.2466, 0.4006], ["O", 0.4035, 0.1173, 0.5487], ["Al", 0.8929, 0.3084, 0.5559], ["O", 0.6995, 0.7244, 0.652], ["O", 0.394, 0.9267, 0.4462], ["O", 0.6086, 0.315, 0.2921], ["O", 0.3002, 0.0943, 0.4453], ["Ti", 0.5177, 0.3178, 0.8412], ["Ti", 0.6522, 0.4908, 0.5448], ["Ti", 0.5063, 0.8424, 0.3241], ["Al", 0.1029, 0.5524, 0.8349], ["O", 0.4446, 0.4462, 0.6753], ["O", 0.7068, 0.4622, 0.6136], ["O", 0.7165, 0.5636, 0.727], ["O", 0.4767, 0.4422, 0.5522], ["Ti", 0.1054, 0.2535, 0.7187], ["O", 0.4359, 0.8733, 0.8424], ["Al", 0.1632, 0.2823, 0.5485], ["O", 0.1625, 0.893, 0.3565], ["O", 0.2366, 0.3244, 0.7844], ["O", 0.1411, 0.6719, 0.4107], ["O", 0.234, 0.4545, 0.5697], ["O", 0.8499, 0.2626, 0.2964], ["O", 0.9793, 0.4627, 0.7771], ["O", 0.7235, 0.418, 0.8347], ["Ti", 0.6133, 0.0239, 0.8268], ["Ti", 0.5413, 0.1563, 0.7439], ["Ti", 0.3291, 0.6391, 0.5374], ["O", 0.5538, 0.0299, 0.3141], ["O", 0.2097, 0.6716, 0.7707], ["Ti", 0.4711, 0.1305, 0.4816], ["O", 0.061, 0.0539, 0.4054], ["Al", 0.2129, 0.5446, 0.402], ["Ti", 0.3324, 0.5235, 0.2974], ["O", 0.8301, 0.5667, 0.4985], ["Al", 0.0066, 0.5754, 0.3576], ["O", 0.9529, 0.428, 0.8854], ["O", 0.179, 0.1199, 0.7274], ["O", 0.0891, 0.8604, 0.4796], ["O", 0.9815, 0.4691, 0.5878], ["Ti", 0.5268, 0.4009, 0.3269], ["O", 0.6118, 0.328, 0.4949], ["O", 0.8485, 0.5471, 0.3873], ["Al", 0.3513, 0.1589, 0.6138], ["O", 0.5614, 0.1568, 0.8275], ["Al", 0.0874, 0.991, 0.6772], ["O", 0.182, 0.9421, 0.8052], ["Al", 0.8967, 0.0539, 0.8124], ["O", 0.0568, 0.0745, 0.8402], ["Al", 0.6758, 0.306, 0.6455], ["Al", 0.8126, 0.6878, 0.3787], ["O", 0.4768, 0.939, 0.6189], ["Ti", 0.3292, 0.8959, 0.6614], ["O", 0.4869, 0.4657, 0.8543], ["Al", 0.3767, 0.4566, 0.6094], ["Al", 0.6252, 0.0355, 0.5769], ["O", 0.826, 0.773, 0.4412], ["O", 0.264, 0.1722, 0.3352], ["O", 0.4493, 0.6465, 0.6061], ["Ti", 0.71, 0.7465, 0.2838], ["O", 0.2354, 0.3957, 0.3665], ["O", 0.4184, 0.4234, 0.2777], ["O", 0.8793, 0.8256, 0.3268], ["O", 0.5192, 0.7858, 0.5181], ["O", 0.0349, 0.4339, 0.3711], ["O", 0.9745, 0.9691, 0.532], ["O", 0.9695, 0.8143, 0.8885], ["O", 0.0092, 0.1351, 0.3035], ["O", 0.4933, 0.1887, 0.6588], ["O", 0.8331, 0.8785, 0.7925], ["O", 0.1493, 0.7173, 0.8694], ["O", 0.2239, 0.9836, 0.6372], ["O", 0.7823, 0.0737, 0.8578], ["Al", 0.6223, 0.7618, 0.5842], ["O", 0.4757, 0.6284, 0.7634], ["Ti", 0.2738, 0.2526, 0.4034], ["Ti", 0.8537, 0.6743, 0.6671], ["O", 0.2038, 0.7056, 0.6615], ["O", 0.4629, 0.3632, 0.4007], ["Al", 0.0945, 0.5548, 0.7147], ["Ti", 0.2783, 0.8389, 0.8067], ["O", 0.1879, 0.2273, 0.4829], ["O", 0.6301, 0.047, 0.752], ["Ti", 0.0306, 0.3107, 0.3111], ["H", 0.1291, 0.971, 0.2182], ["H", 0.3938, 0.934, 0.2562], ["H", 0.8474, 0.6736, 0.2275], ["H", 0.7921, 0.0063, 0.2973], ["H", 0.0106, 0.903, 0.9082], ["H", 0.8621, 0.4198, 0.8731], ["H", 0.0804, 0.7436, 0.8827], ["H", 0.9348, 0.332, 0.8847]]}, "structure_after_r2scan": {"lattice_angstrom": [[11.0, 0.0, 0.0], [-5.5, 9.526, 0.0], [0.0, 0.0, 23.5]], "sites_fractional": [["Mo", 0.1216, 0.6942, 0.0629], ["S", 0.7851, 0.36, 0.9977], ["S", 0.7869, 0.3604, 0.1304], ["Mo", 0.2878, 0.0277, 0.0623], ["S", 0.9526, 0.6904, 0.9976], ["S", 0.9557, 0.6947, 0.1288], ["Mo", 0.1205, 0.1957, 0.0622], ["S", 0.7868, 0.8609, 0.9955], ["S", 0.7868, 0.8625, 0.1282], ["Mo", 0.2876, 0.5276, 0.0629], ["S", 0.954, 0.1963, 0.9958], ["S", 0.9538, 0.1943, 0.129], ["Mo", 0.4539, 0.8609, 0.0627], ["S", 0.1217, 0.5279, 0.9969], ["S", 0.1214, 0.5281, 0.1297], ["Mo", 0.4527, 0.3601, 0.0622], ["S", 0.1206, 0.0281, 0.9961], ["S", 0.12, 0.0281, 0.1278], ["Mo", 0.6202, 0.6943, 0.0623], ["S", 0.2872, 0.3617, 0.9955], ["S", 0.2867, 0.3604, 0.1291], ["Mo", 0.7873, 0.0283, 0.062], ["S", 0.4534, 0.6942, 0.9959], ["S", 0.4541, 0.6943, 0.1292], ["Mo", 0.6198, 0.1937, 0.0638], ["S", 0.2875, 0.8608, 0.9959], ["S", 0.2877, 0.8618, 0.1291], ["Mo", 0.7859, 0.5265, 0.0639], ["S", 0.4554, 0.1942, 0.9963], ["S", 0.4525, 0.1939, 0.1295], ["Mo", 0.9529, 0.86, 0.0623], ["S", 0.6209, 0.5271, 0.9961], ["S", 0.6168, 0.5257, 0.1287], ["Mo", 0.954, 0.3617, 0.0633], ["S", 0.6197, 0.0282, 0.9961], ["S", 0.6209, 0.0266, 0.1295], ["O", 0.2244, 0.7086, 0.5459], ["O", 0.9531, 0.1708, 0.7554], ["Ti", 0.6856, 0.2063, 0.325], ["Ti", 0.8252, 0.482, 0.7694], ["O", 0.8889, 0.3381, 0.4837], ["Al", 0.1802, 0.816, 0.2869], ["Al", 0.1205, 0.0317, 0.4756], ["O", 0.7809, 0.6844, 0.2246], ["O", 0.3723, 0.9514, 0.7333], ["Al", 0.9202, 0.0327, 0.5845], ["O", 0.7413, 0.2098, 0.5978], ["O", 0.9808, 0.8202, 0.7033], ["O", 0.049, 0.6449, 0.291], ["O", 0.3449, 0.6534, 0.3465], ["O", 0.6174, 0.0537, 0.5025], ["Al", 0.5474, 0.8935, 0.4616], ["O", 0.1741, 0.4309, 0.2607], ["Ti", 0.8965, 0.7552, 0.5081], ["O", 0.9855, 0.2044, 0.5574], ["O", 0.9622, 0.72, 0.5922], ["Ti", 0.9731, 0.8366, 0.8112], ["Ti", 0.3629, 0.4917, 0.8139], ["O", 0.5868, 0.8582, 0.3931], ["O", 0.949, 0.563, 0.6845], ["O", 0.6639, 0.5954, 0.3388], ["Ti", 0.2203, 0.8531, 0.4259], ["O", 0.5235, 0.6911, 0.2758], ["O", 0.0066, 0.068, 0.649], ["Ti", 0.5778, 0.5943, 0.706], ["O", 0.721, 0.6871, 0.5433], ["O", 0.9306, 0.6605, 0.7973], ["Ti", 0.229, 0.1354, 0.8087], ["Ti", 0.0857, 0.0164, 0.3302], ["O", 0.7358, 0.9465, 0.5861], ["O", 0.3019, 0.5611, 0.4658], ["O", 0.2379, 0.5115, 0.8555], ["O", 0.348, 0.1858, 0.8696], ["O", 0.3464, 0.834, 0.2696], ["Ti", 0.0784, 0.6425, 0.597], ["O", 0.1372, 0.9371, 0.2566], ["Ti", 0.7871, 0.3962, 0.4498], ["O", 0.7198, 0.9187, 0.2857], ["O", 0.7152, 0.3043, 0.7185], ["O", 0.2685, 0.2442, 0.6004], ["O", 0.4545, 0.2542, 0.7687], ["O", 0.1364, 0.4148, 0.6927], ["O", 0.6775, 0.241, 0.3999], ["O", 0.4145, 0.11, 0.5478], ["Al", 0.8998, 0.3027, 0.5556], ["O", 0.7055, 0.7175, 0.6504], ["O", 0.4046, 0.9215, 0.4461], ["O", 0.6232, 0.3144, 0.2913], ["O", 0.3109, 0.0892, 0.4447], ["Ti", 0.5205, 0.3136, 0.8394], ["Ti", 0.6595, 0.4847, 0.5434], ["Ti", 0.5181, 0.8389, 0.3231], ["Al", 0.1038, 0.5438, 0.8356], ["O", 0.4507, 0.4381, 0.6736], ["O", 0.7128, 0.455, 0.6122], ["O", 0.7204, 0.5574, 0.7253], ["O", 0.4846, 0.4385, 0.5497], ["Ti", 0.1074, 0.2459, 0.717], ["O", 0.4356, 0.8623, 0.8412], ["Al", 0.1696, 0.2758, 0.5464], ["O", 0.1776, 0.8888, 0.3554], ["O", 0.2408, 0.3185, 0.7824], ["O", 0.1528, 0.6664, 0.4097], ["O", 0.241, 0.4479, 0.568], ["O", 0.8603, 0.256, 0.2966], ["O", 0.9827, 0.4562, 0.7773], ["O", 0.7257, 0.4107, 0.8332], ["Ti", 0.6126, 0.0154, 0.8272], ["Ti", 0.5453, 0.1496, 0.7437], ["Ti", 0.3388, 0.6324, 0.5359], ["O", 0.5622, 0.0261, 0.3147], ["O", 0.2122, 0.6662, 0.7698], ["Ti", 0.4818, 0.1245, 0.4804], ["O", 0.0701, 0.044, 0.4042], ["Al", 0.2245, 0.5388, 0.4003], ["Ti", 0.3444, 0.5191, 0.2956], ["O", 0.8385, 0.561, 0.4971], ["Al", 0.0176, 0.5706, 0.3565], ["O", 0.953, 0.4211, 0.8865], ["O", 0.1829, 0.1133, 0.7269], ["O", 0.0978, 0.8539, 0.4784], ["O", 0.9912, 0.4627, 0.5879], ["Ti", 0.5416, 0.4002, 0.3258], ["O", 0.6221, 0.3225, 0.4942], ["O", 0.859, 0.5426, 0.386], ["Al", 0.358, 0.151, 0.612], ["O", 0.5606, 0.1481, 0.8274], ["Al", 0.0938, 0.9853, 0.6764], ["O", 0.1832, 0.9364, 0.8049], ["Al", 0.8978, 0.048, 0.8111], ["O", 0.0579, 0.0714, 0.8398], ["Al", 0.681, 0.299, 0.6448], ["Al", 0.824, 0.6841, 0.3779], ["O", 0.4838, 0.9318, 0.6186], ["Ti", 0.3351, 0.8903, 0.6608], ["O", 0.4923, 0.4632, 0.8505], ["Al", 0.3836, 0.4489, 0.6077], ["Al", 0.632, 0.0291, 0.5766], ["O", 0.8339, 0.7675, 0.4404], ["O", 0.2736, 0.1664, 0.3344], ["O", 0.4563, 0.6388, 0.6048], ["Ti", 0.7216, 0.7449, 0.2829], ["O", 0.2469, 0.3911, 0.3645], ["O", 0.4308, 0.4187, 0.2764], ["O", 0.8915, 0.822, 0.3263], ["O", 0.5287, 0.7805, 0.5177], ["O", 0.0458, 0.4289, 0.3703], ["O", 0.9842, 0.9637, 0.5314], ["O", 0.969, 0.8116, 0.8892], ["O", 0.0195, 0.1295, 0.3028], ["O", 0.4986, 0.1808, 0.6575], ["O", 0.8384, 0.8739, 0.7903], ["O", 0.1492, 0.7091, 0.8689], ["O", 0.2296, 0.9776, 0.6358], ["O", 0.7817, 0.0628, 0.8572], ["Al", 0.6301, 0.7558, 0.5835], ["O", 0.4758, 0.6225, 0.7601], ["Ti", 0.286, 0.2471, 0.4019], ["Ti", 0.8592, 0.6665, 0.6656], ["O", 0.2066, 0.7, 0.6605], ["O", 0.4752, 0.3576, 0.3991], ["Al", 0.0969, 0.5472, 0.7145], ["Ti", 0.2785, 0.832, 0.8063], ["O", 0.1947, 0.2211, 0.4808], ["O", 0.6307, 0.0372, 0.7523], ["Ti", 0.0423, 0.3062, 0.3103], ["H", 0.1352, 0.9659, 0.2179], ["H", 0.4048, 0.9214, 0.2498], ["H", 0.8569, 0.6644, 0.2295], ["H", 0.8038, 0.0058, 0.2962], ["H", 0.0024, 0.8995, 0.9093], ["H", 0.861, 0.4072, 0.8729], ["H", 0.083, 0.7356, 0.8847], ["H", 0.9401, 0.3277, 0.8912]]}, "definitions": "The barrier for holes is the channel's valence edge less the insulator's, and that for electrons is the insulator's conduction edge less the channel's. By our own rule, the glass's valence edge passes over one filled level for every 20 anions, which in oxides usually puts it 0.2 to 0.7 eV under the highest, and with nitrogen can put it further. Its conduction edge passes over up to as many empty levels that are spread over fewer than ten atoms.", "run_times": ["r²SCAN and HSE06 on the channel in our DFT code, 2 runs (3 to 12 atoms): 8 to 30 s each on 16 vCPUs (AMD EPYC, Intel Xeon).", "melt, quench and vibrations of the glass with PET-MAD, 6 runs (112 atoms): 2,667 to 2,996 s each on 4 vCPUs (AMD EPYC).", "r²SCAN relaxation of the glass in our DFT code, 6 runs (112 atoms): 187 to 575 s each on 16 vCPUs (AMD EPYC, Intel Xeon).", "levels of the glass in our DFT code, once with HSE06 and twice with dielectric-dependent PBE0, 6 runs (112 atoms): 313 to 1,207 s each on 16 vCPUs (AMD EPYC, Intel Xeon).", "melt and quench of the film with PET-MAD, 16 runs (138 atoms): 1,746 to 2,521 s each on 4 vCPUs (AMD EPYC).", "relaxation of the sheet on the film with PET-MAD and D3, 16 runs (174 atoms): 382 to 803 s each on 4 vCPUs (AMD EPYC).", "r²SCAN+rVV10 relaxation of the stack in our DFT code, 16 runs (174 atoms): 87 to 188 s each on 16 vCPUs (AMD EPYC, Intel Xeon)."]}